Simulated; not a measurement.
{"formula": "ScTi2Pt2In3", "space_group": "Amm2", "property": "magnetic ground state among collinear orders", "method": {"name": "r²SCAN", "program": "dft", "known_error": "On metals with no moment on V to Ni or in an f shell in our tests, it told rightly whether a magnet has a net moment or is an antiferromagnet in 4 of 7, gave moments to 7 of 18 that have no magnetic order, and made weak magnets' moments several times too large. Its competing phases and elements may have used any of our builds. Put on one zero, their energies agreed within 0.13 meV per atom in nine of ten, but about one magnetic run in fifty ended in another state."}, "notes": ["The values leave out spin–orbit coupling."], "structure": {"cell": {"a": 3.211, "b": 12.78, "c": 7.333}, "sites": [["Sc", "2a", 0, 0, 0], ["Ti", "4d", 0, 0.2079, 0.3697], ["Pt", "4e", 0.5, 0.1709, 0.0827], ["In", "2b", 0.5, 0, 0.3506], ["In", "4e", 0.5, 0.1187, 0.6985]], "relaxed_in": "r²SCAN", "starting_structure": "a calculated one from the Open Quantum Materials Database"}, "values": {"magnetic_order": "none", "kind_of_order_is_decided_in_this_method": true, "net_moment_μB_per_formula_unit": 0.0}, "ground_state": {"method": "r²SCAN", "program": "dft", "energy_above_hull_meV_per_atom": 14}, "notes_on_the_results": {"notes": ["No lower state came from starting with parallel or opposed spins."]}}